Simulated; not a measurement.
{"step": "Zn(C2H5)2Cl* → Zn(C2H5)Cl* + C2H5*", "face": "W(110)", "about": "Part of a network of reactions for the thermal atomic layer deposition of W on itself. The slab was cut from the crystal at rev-vdW-DF2's lattice (a = 3.172 Å), and is 6.7 Å thick, with its lowest 50% of atoms held. In rev-vdW-DF2's tests of this slab with Cl, CO and an adatom, a finer k-mesh than the energies' moved an energy of adsorption by up to 0.04 eV (2.1%), a wider cell (where the site was the same) by 0.010 eV (0.5%), and more held layers by 0.02 eV (0.8%), where the percentages are of those energies' mean size.", "method": "Plane-wave PAW DFT in our DFT code. rev-vdW-DF2 made the structures and vibrations, from starts that learned potentials proposed, and r²SCAN+rVV10, optB88-vdW and RPBE are single points on those structures. optB88-vdW is close kin to rev-vdW-DF2, so their agreement shows little, and RPBE has no dispersion, so it binds large fragments too weakly. A star marks what is adsorbed. Each fragment is alone in its cell on a clean face, where a film that grows is crowded and rough. Energies are electronic, with no zero-point energy unless they say so. The slab is W64, with its lowest 32 atoms held, in a cell of 1.14 nm² by 27.5 Å, with a dipole correction. Its k-mesh is 3×3 for structures and 3×3 for energies, which are extrapolated from a Gaussian smearing of 0.2 eV. Each energy had a search for lower electronic states. rev-vdW-DF2's also tested for a magnet, and the other methods have spin only where it found one. Wavenumbers are with the slab held still, so by the reduced mass the stretch of a bond to one of its atoms is too low, by up to about half where that atom is much the lighter. Reactants and products are each at their lowest found, and apart, from runs that aren't among those timed here. Atoms count as bonded within 1.22 times the sum of their covalent radii plus 0.1 Å, and hollows of different stacking aren't told apart.", "search": "The learned potential PET-MAD began 18 scans and 40 guesses with the bonds half made, and refined the lowest, which it also tried at 24 other places. Another learned potential climbed from 32 copies of the lowest tops. A second search began from a low pose of Zn(C2H5)2Cl* that DFT had relaxed. DFT tried 3 of the lowest paths, and a lower one may exist. Moves between sites and conformers are taken to be faster than the step. One calculator jumped between all these structures, which is the likely cause of any warning on its trajectory's energy.", "known_errors": ["Against 15 barriers of small molecules on Ru, Rh, Ir and NiAl, derived from measurements (three are those of functionals that match molecular beams, one of them RPBE), the mean absolute error was 0.41 eV (46% of the mean size) in rev-vdW-DF2, 0.50 (55%) in r²SCAN+rVV10, 0.35 (39%) in optB88-vdW and 0.16 (18%) in RPBE. On average rev-vdW-DF2 put the 7 from the gas 0.56 eV (77%) too low, the 5 splittings on the surface 0.29 eV (31%) too low and the 3 recombinations 0.28 eV (22%) too high. In rev-vdW-DF2, 29 differences between them of over 0.2 eV (0.87 on average) were 58% off, and 86% had the right sign. So rev-vdW-DF2 missed our pass mark (0.2 eV and 25%, with differences under 50% off and 85% right in sign). RPBE met it. Trends between faces are barely tested. No measured case had a halogen, a precursor or a large ligand, or was on Mo or a silicide.", "In all 26 whole reactions that were checked against tabulated enthalpies (of metal halides, carbonyls and RuO₄), all four methods put the way from the gaseous precursor to the film too far uphill, by a mean 1.6 to 1.9 eV a molecule (47% to 57% of the mean size). Their spread doesn't show this error, and how it's shared among the steps is unknown.", "A random 162 steps were searched again on PET-MAD alone, about three times as hard and from another seed. In rev-vdW-DF2 its top was over 0.1 eV lower (about 14% of a typical barrier) in 24, and that much higher in 11. Only 10 of the lower ones were converged saddles that lead to the products, and those were at most 0.5 eV lower.", "As a test of the program alone, VASP made r²SCAN+rVV10 single points on the same structures for 1099 steps of smaller fragments without spin. Its barriers differed from our DFT code's by a mean 0.004 eV (0.6% of their mean size), and by at most 0.03."], "outcome": "The top is a saddle that was converged on DFT's forces, with a negative curvature along its mode. DFT relaxations from its two sides gave the structures before and after it. Those could stop at 0.05 eV/Å, so either may be a shelf and no true minimum. The Zn–C distance is already 2.46 Å in the minimum before this saddle, as such a bond is stretched in the reactant too.", "top_above_the_reactants_eV": {"rev-vdW-DF2": 0.01, "r²SCAN+rVV10": 0.01, "optB88-vdW": 0.02, "RPBE": 0.04, "range": "0.03 eV, of values near zero (0.01 eV without RPBE)"}, "rates": {"about": "By transition-state theory, at kT/h over the highest in free energy of the top and the two sides, with no tunnelling, diffusion or count of equivalent paths. Where two fragments meet, a constant is per site, and is to be multiplied by both coverages. The adsorbate's atoms vibrate harmonically on a rigid slab, with imaginary modes and those under 50 cm⁻¹ raised to that, which understates the entropy of what is loosely bound.", "°C": [200, 300, 400], "forward": {"rev-vdW-DF2_zero_point_change_to_the_top_eV": 0.0, "rev-vdW-DF2_prefactor_over_the_top_at_300_°C_per_s": "1.3e+12", "log10_rate_constant_per_s": {"rev-vdW-DF2": [12.0, 12.1, 12.1], "r²SCAN+rVV10": [12.1, 12.1, 12.1], "optB88-vdW": [12.0, 12.0, 12.0], "RPBE": [11.8, 11.8, 11.9], "range": [0.3, 0.3, 0.2], "range_without_RPBE": [0.1, 0.1, 0.1]}}}, "in_rev-vdW-DF2": {"apart": {"Zn(C2H5)2Cl*": "C to 1 W; Cl to 1 W", "C2H5*": "C to 3 W; H to 1 W (×3); C to 1 W"}, "along_the_path": {"before": {"eV_against_the_top_on_the_structures_mesh": -0.01, "parting_Zn1–C9_Å": 2.46, "bonded": "C to 1 W; Cl to 1 W"}, "top": {"eV_against_the_top_on_the_structures_mesh": 0.0, "parting_Zn1–C9_Å": 2.35, "bonded": "C to 1 W; Cl to 1 W"}, "after": {"eV_against_the_top_on_the_structures_mesh": -2.51, "parting_Zn1–C9_Å": 4.62, "bonded": "Zn to 3 W; C to 3 W; H to 1 W (×3); C to 1 W; Cl to 3 W"}}, "at_the_top": {"bonds_to_the_slab_Å": {"C9–W(s)": [2.26], "Cl16–W(s)": [2.56]}, "own_bonds_Å": {"Zn1–C2": 1.95, "C2–C5": 1.53, "Zn1–C9": 2.35, "C9–C12": 1.53, "Zn1–Cl16": 2.34}, "bader_charge_e": -0.49, "bader_charges_e": {"Zn1": 0.82, "C2": -0.26, "C5": 0.04, "C9": -0.38, "C12": 0.02, "Cl16": -0.62}, "work_function_eV": {"clean": 5.02, "with_it": 4.14}, "d_band_centre_of_the_bonded_atoms_when_clean_eV": 0.0, "largest_move_of_a_slab_atom_Å": 0.15, "wavenumbers_cm-1": "23i 20 24 40 42 61 82 88 122 162 178 201 209 223 231 254 437 518 626 718 759 846 916 939 988 997 1031 1151 1157 1215 1348 1359 1369 1408 1415 1434 1450 1454 2731 2840 2880 2929 2930 2947 2979 2986 2986 3011", "structure_Å": "Zn1 0.00 0.00 4.02; C2 0.21 0.14 5.96; H3 -0.77 -0.08 6.40; H4 0.43 1.19 6.18; C5 1.29 -0.79 6.51; H6 2.28 -0.57 6.09; H7 1.37 -0.69 7.61; H8 1.08 -1.85 6.29; C9 -1.05 1.36 2.41; H10 0.06 1.41 2.52; H11 -1.49 0.35 2.62; C12 -1.77 2.47 3.17; H13 -2.85 2.41 3.01; H14 -1.44 3.46 2.80; H15 -1.59 2.46 4.26; Cl16 0.71 -1.60 2.46; W(s) -1.00 1.29 0.15; W(s) -0.11 -1.31 0.05"}}, "notes": ["Zn(C2H5)Cl* has no energy, as it relaxed to Zn(C2H5)* + Cl*.", "Past the top further bonds part, to give Zn(C2H5)* + C2H5* + Cl*, so the path doesn't end at the equation's products, and any backward rate follows only from detailed balance."], "run_times": ["a search for a fragment's poses with the learned potential PET-MAD (80 atoms): 1,014 s on 16 vCPUs (Intel Xeon).", "a search for a step's saddles with the learned potential PET-MAD, 2 runs (80 atoms): 1,487 to 1,959 s each on 16 vCPUs (Intel Xeon).", "rev-vdW-DF2 search for a saddle and its ends in our DFT code, with the learned potential PET-MAD choosing the steps, 5 runs (80 atoms): 2,840 to 11,270 s each on 16 vCPUs (Intel Xeon).", "rev-vdW-DF2 relaxation of a slab in our DFT code (64 atoms): 78 s on 16 vCPUs (Intel Xeon).", "rev-vdW-DF2 single point on a slab in our DFT code, with a search for lower electronic states, 3 runs (64 to 80 atoms): 57 to 717 s each on 16 vCPUs (AMD EPYC, Intel Xeon).", "r²SCAN+rVV10 single point on a slab in our DFT code, with a search for lower electronic states, 2 runs (64 to 80 atoms): 232 to 393 s each on 16 vCPUs (Intel Xeon).", "optB88-vdW single point on a slab in our DFT code, with a search for lower electronic states, 2 runs (64 to 80 atoms): 48 to 178 s each on 16 vCPUs (AMD EPYC, Intel Xeon).", "RPBE single point on a slab in our DFT code, with a search for lower electronic states, 2 runs (64 to 80 atoms): 58 to 77 s each on 16 vCPUs (Intel Xeon).", "searches for saddles and their ends with a learned potential, and not DFT (80 atoms): 35 s on one shared H100.", "rev-vdW-DF2 relaxation of a held top in our DFT code, with the learned potential PET-MAD choosing the steps, 3 runs (80 atoms): 100 to 159 s each on 16 vCPUs (AMD EPYC).", "rev-vdW-DF2 force constants of an adsorbate by finite differences in our DFT code, 3 runs (80 atoms): 1,429 to 6,108 s each on 16 vCPUs (AMD EPYC, Intel Xeon)."]}